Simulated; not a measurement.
{"formula": "C13H15N5O2S", "space_group": "P-1", "property": "effective masses", "method": {"name": "r²SCAN+rVV10 without spin–orbit coupling or phonons, as the bare bands' conductivity masses, averaged over each edge's carriers at 300 K", "program": "The DFT code and BoltzTraP2 26.3.1"}, "notes": ["A carrier's mass is the harmonic mean over directions.", "The distance to the next band is the least at one k-point, among the states within 0.1 eV of the edge.", "A density-of-states mass gives the effective density of states at 300 K, and can lie under the conductivity mass where a band isn't parabolic.", "Values are capped at 50 mₑ. A heavier mass is only rough, and the interpolation's noise can make it far too light.", "Coordinates of k are in the reciprocal axes of the conventional cell.", "The remaining notes are on the crystal's structure and ground state.", "In a crystal of molecules, the gap in r²SCAN+rVV10 was typically 35 to 45% narrower than by G₀W₀ in our tests."], "structure": {"cell": {"a": 6.741, "b": 8.66, "c": 12.152, "alpha": 90.67, "beta": 100.37, "gamma": 101.92}, "sites": [["C", "2i", 0.0059, 0.2364, 0.1467], ["C", "2i", 0.1523, 0.1808, 0.5738], ["C", "2i", 0.1615, 0.5787, 0.3657], ["C", "2i", 0.2171, 0.636, 0.8295], ["C", "2i", 0.2675, 0.0965, 0.1039], ["C", "2i", 0.3226, 0.5228, 0.315], ["C", "2i", 0.3287, 0.0971, 0.5861], ["C", "2i", 0.3648, 0.5739, 0.2115], ["C", "2i", 0.3733, 0.5803, 0.7806], ["C", "2i", 0.4142, 0.6322, 0.6769], ["C", "2i", 0.4385, 0.98, 0.2691], ["C", "2i", 0.435, 0.418, 0.3694], ["C", "2i", 0.4867, 0.4772, 0.8363], ["H", "2i", 0.0268, 0.1161, 0.6116], ["H", "2i", 0.0734, 0.3634, 0.0033], ["H", "2i", 0.0589, 0.6286, 0.3029], ["H", "2i", 0.0682, 0.4824, 0.4032], ["H", "2i", 0.0931, 0.19, 0.4847], ["H", "2i", 0.1611, 0.0988, 0.248], ["H", "2i", 0.2032, 0.2997, 0.6132], ["H", "2i", 0.2311, 0.6708, 0.4319], ["H", "2i", 0.2767, 0.6525, 0.166], ["H", "2i", 0.2851, 0.9797, 0.5442], ["H", "2i", 0.3276, 0.7134, 0.634], ["H", "2i", 0.4026, 0.3752, 0.4492], ["H", "2i", 0.4602, 0.1631, 0.5538], ["H", "2i", 0.4592, 0.4372, 0.9173], ["H", "2i", 0.5038, 0.9797, 0.1103], ["O", "2i", 0.3299, 0.0037, 0.3354], ["O", "2i", 0.3934, 0.0782, 0.705], ["N", "2i", 0.0165, 0.6672, 0.9381], ["N", "2i", 0.1196, 0.7491, 0.7835], ["N", "2i", 0.1442, 0.1399, 0.1687], ["N", "2i", 0.1571, 0.5809, 0.9226], ["N", "2i", 0.4033, 0.0097, 0.1567], ["S", "2i", 0.2674, 0.1404, 0.9707]], "relaxed_in": "r²SCAN+rVV10", "starting_structure": "a measured one from the Crystallography Open Database"}, "values": {"electron_mass_mₑ": 13, "electron_masses_by_direction_mₑ": {"at 5° from a": 8.1, "at 7° from the normal to the ac plane": 12, "at 3° from the normal to the ab plane": "over 50"}, "electron_density_of_states_mass_mₑ": 7.2, "effective_density_of_conduction_states_at_300_K_per_cm3": 4.8e+20, "conduction_bottom_at": "zone-boundary point k = (0.5, 0, −0.5)", "distance_to_the_next_conduction_band_eV": 0.06, "hole_mass_mₑ": 13, "hole_masses_by_direction_mₑ": {"at 24° from a": 6.4, "at 20° from the normal to the ac plane": 24, "at 14° from the normal to the ab plane": 31}, "hole_density_of_states_mass_mₑ": 11, "effective_density_of_valence_states_at_300_K_per_cm3": 8.5e+20, "valence_top_at": "near k = (−0.37, 0.19, 0.58)", "distance_to_the_next_valence_band_eV": 0.0}, "ground_state": {"method": "r²SCAN+rVV10", "program": "dft", "energy_above_hull_meV_per_atom": 183, "magnetic_order": "none"}, "notes_on_the_results": {"notes": ["Electrons, whose edge lies at the zone-boundary point k = (0.5, 0, −0.5): 8.06 mₑ at 5° from a, 11.6 at 7° from the normal to the ac plane and 58 at 3° from the normal to the ab plane, with a harmonic mean of 13.2. Their density-of-states mass, with all bands and valleys, is 7.19 mₑ. At the edge's own wavevector, the next band lies 0.31 eV higher. Among the states within 0.1 eV of the edge, that vertical distance falls to about 0.06 eV.", "The valence band comes within 0.02 eV of its top at the zone-boundary point k = (0.5, 0, −0.5) too."], "on_the_method": {"known_error": "We have no test on crystals of molecules or on bands as narrow as its electrons' and holes', whose masses depend strongly on the functional, and whose real carriers often hop as small polarons."}}, "run_times": {"this_property": ["r²SCAN+rVV10 single point with band energies, 5 runs (72 atoms, 18 k-points): from 7 s (bands at 1 k-point) to 59 s (bands at 320 k-points) on 16 vCPUs (AMD EPYC), summing to 2.8 min.", "BoltzTraP2, band interpolation and Boltzmann transport (72 atoms, 6 bands, 297 irreducible k-points): 4 s on 4 vCPUs (AMD EPYC).", "Together these used 46 vCPU-minutes."]}}